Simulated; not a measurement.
{"formula": "FeCo6Si3", "space_group": "P2_1/m", "property": "magnetic ground state among collinear orders", "method": {"name": "r²SCAN", "program": "dft", "known_error": "On metals of V to Ni other than oxides and halides in our tests, it told rightly whether a magnet has a net moment or is an antiferromagnet in 82 of 96, made strong magnets' net moments 14% too large on average, and gave moments to 13 of 22 that have no magnetic order. Its competing phases and elements may have used any of our builds. Put on one zero, their energies agreed within 0.13 meV per atom in nine of ten, but about one magnetic run in fifty ended in another state."}, "notes": ["The moments are spins alone, and a site's is that within a sphere whose radius is about 0.4 of its atom's shortest bond.", "A label such as Co1 counts that element's sites, in the structure's order.", "The polarisation is averaged over about 0.1 eV.", "Moments that are too large can reverse the polarisation's sign, as they do in iron.", "r²SCAN puts the magnetic metals Cr, Fe and Co too low in energy beside many of their compounds, so one that has been made can seem unstable, most of all where that element is among its competing phases.", "In our tests r²SCAN made most magnetic metals' net moments too large, a few by over half. A weak moment can be several times too large, and even a large one may not be real."], "caution": "Some of these results are doubtful; see the notes after them.", "structure": {"cell": {"a": 6.825, "b": 3.912, "c": 8.323, "beta": 105.88}, "sites": [["Fe", "2e", 0.0523, 0.25, 0.3958], ["Co", "2e", 0.1611, 0.25, 0.7043], ["Co", "2e", 0.3628, 0.25, 0.3024], ["Co", "2e", 0.5425, 0.25, 0.9034], ["Co", "2e", 0.7422, 0.25, 0.4933], ["Co", "2e", 0.8496, 0.25, 0.7952], ["Co", "2e", 0.9413, 0.25, 0.0964], ["Si", "2e", 0.2436, 0.25, 0.0077], ["Si", "2e", 0.4549, 0.25, 0.6039], ["Si", "2e", 0.6514, 0.25, 0.1975]], "relaxed_in": "r²SCAN", "starting_structure": "a calculated one from the Alexandria database"}, "values": {"magnetic_order": "ferromagnetic", "kind_of_order_is_decided_in_this_method": true, "net_moment_μB_per_formula_unit": 10.05, "magnetisation_T": 1.1, "site_moments_μB": {"Fe": 3.14, "Co1": 1.32, "Co2": 1.12, "Co3": 0.8, "Co4": 1.35, "Co5": 1.77, "Co6": 1.36, "Si1": -0.03, "Si2": -0.04, "Si3": -0.04}, "spin_polarisation_at_fermi_level_percent": 49, "list_of_orders": [{"order": "parallel spins", "energy_meV_per_magnetic_atom": 0}, {"order": "spins opposed in none of the Co6–Fe pairs at 2.40 Å, none of the Co5–Co6 pairs at 2.41 Å, none of the Co4–Co5 pairs at 2.42 Å, none of the Co4–Fe pairs at 2.47 Å and all of the Co2–Co4 pairs at 2.64 Å", "energy_meV_per_magnetic_atom": 39}, {"order": "spins opposed in none of the Co6–Fe pairs at 2.40 Å, all of the Co5–Co6 pairs at 2.41 Å, none of the Co4–Co5 pairs at 2.42 Å, none of the Co4–Fe pairs at 2.47 Å and none of the Co2–Co4 pairs at 2.64 Å", "energy_meV_per_magnetic_atom": 48}, {"order": "spins opposed in all of the Co6–Fe pairs at 2.40 Å, none of the Co5–Co6 pairs at 2.41 Å, none of the Co4–Co5 pairs at 2.42 Å, all of the Co4–Fe pairs at 2.47 Å and all of the Co2–Co4 pairs at 2.64 Å", "energy_meV_per_magnetic_atom": 154}]}, "ground_state": {"method": "r²SCAN", "program": "dft", "energy_above_hull_meV_per_atom": 75}, "notes_on_the_results": {"notes": ["By their coarse meshes of k-points, the list's energies can be several meV off.", "This is the lowest state found from 53 collinear starts. The list's distances and energies, per Fe or Co atom, are from rougher runs with fewer k-points, on the structure relaxed from parallel spins. With the two compared states relaxed and with the full k-points, the best other state lies 38 meV per Fe or Co atom higher. The list leaves out further states, from +56 up.", "The minority spin has a gap of 0.15 eV, with the Fermi level within 0.05 eV of its lower edge."]}}